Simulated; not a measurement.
{"formula": "ScVGe", "space_group": "P4/nmm", "property": "electric field gradients and quadrupole couplings", "method": {"name": "r²SCAN", "program": "dft", "known_error": "In our tests on 74 crystals, none a known magnet or with a U, 83 quadrupole couplings lay typically 10% from the measured ones, but small ones can be far off, and in four salts with nearly degenerate d orbitals Fe's Mössbauer splittings were mostly 1.6 to 3 times too large."}, "notes": ["The gradients are for atoms at rest. Vzz is the tensor's principal value of largest size. A coupling is the size of eQVzz/h, for the isotope's tabulated quadrupole moment Q (Stone, IAEA, INDC(NDS)-0833, 2021).", "The gradients are those of the magnetic state, whose order, uneven filling of the orbitals or slight distortion can give a site a gradient or an asymmetry that the structure's symmetry forbids. Where it makes a site's atoms differ, the largest is given. An NQR line leaves out the hyperfine field of that order, which would split it."], "caution": "Some of these results are doubtful; see the notes after them.", "values": {"sites": {"Sc": {"Vzz_1e21_V_per_m2": -1.58, "asymmetry": 0.0, "isotope": "45Sc", "quadrupole_coupling_size_MHz": 8.41, "highest_NQR_line_MHz": 1.8}, "V": {"Vzz_1e21_V_per_m2": 1.31, "asymmetry": 0.0, "Vzz_axis": "along c", "isotope": "51V", "quadrupole_coupling_size_MHz": 1.64, "highest_NQR_line_MHz": 0.352}, "Ge": {"Vzz_1e21_V_per_m2": -0.68, "asymmetry": 0.0, "isotope": "73Ge", "quadrupole_coupling_size_MHz": 3.25, "highest_NQR_line_MHz": 0.541}}}, "structure": {"origin_choice": 2, "cell": {"a": 3.753, "c": 7.25}, "sites": [["Sc", "2c", 0.25, 0.25, 0.3498], ["V", "2a", 0.75, 0.25, 0], ["Ge", "2c", 0.25, 0.25, 0.7526]], "relaxed_in": "r²SCAN", "starting_structure": "a calculated one from the Alexandria database"}, "ground_state": {"method": "r²SCAN", "program": "dft", "energy_above_hull_meV_per_atom": 0, "magnetic_order": "ferromagnetic", "kind_of_order_is_decided_in_this_method": false}, "notes_on_the_results": {"notes": ["By Löwdin's projections, V's d orbitals hold 3.98 electrons, and dxy + dx²−y² − (dxz + dyz)/2 − dz² is +0.13, with z along the axis of Vzz. These counts move charge from anions to cations, so they compare only between sites with like neighbours, and to about 0.03 electron. A positive imbalance makes Vzz more positive, but uneven p orbitals, which aren't counted, often outweigh it.", "At Sc and Ge, a coarser mesh of k-points may change the gradient by up to a quarter, or by 0.04 × 10²¹ V/m² where it is small.", "The remaining notes are on the crystal's structure and ground state.", "The magnetic order is undecided, since the lowest states are too close to rank with confidence. DFT often gives a metal weak moments that the real one lacks, so this one's may not be real."]}, "run_times": {"this_property": ["r²SCAN single point with electric field gradients, 2 runs (6 atoms, spin-polarised): 22 s (1,728 k-points) and 39 s (3,872 k-points) on 16 vCPUs (AMD EPYC).", "r²SCAN single point (6 atoms, 968 k-points, spin-polarised): 51 s on 4 vCPUs (AMD EPYC).", "Together these used 20 vCPU-minutes."]}}